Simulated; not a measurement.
{"formula": "CuAmOSe", "space_group": "P4/nmm", "property": "band gap", "method": {"name": "HSE06, without phonons or spin–orbit coupling", "program": "our DFT code", "known_error": "We have no test on such magnets, and in our tests on four magnetic dioxides of actinides HSE06 missed the measured gap by 0.3 eV on average."}, "notes": ["The least direct gap is taken within one spin.", "With americium this gap may depend on the code: in our one test, of its diiodide, VASP's was 0.4 eV narrower than our DFT code's.", "HSE06 with spin–orbit coupling isn't set up here for magnets.", "Spin–orbit coupling, which is left out, splits a partly filled f shell, and may change this gap markedly.", "The remaining notes are on the crystal's structure and ground state.", "Nearly all the compounds of Am from which the hull is built are copies of like elements' compounds, so a missing competing phase is likelier than usual.", "A partly filled 5f shell has several states in r²SCAN, and a calculation can end in one that is up to 0.1 eV per atom above the lowest, with another gap and another ranking of the magnetic orders. In our tests against measurement, r²SCAN bound trivalent americium too weakly, by about 0.8 eV for each Am atom, and tetravalent by 0.4. So it can make americium divalent where it really isn't.", "The ground state's moments on americium are the spins alone, without the orbital moments that spin–orbit coupling brings. In trivalent americium, the usual kind, the orbital moment cancels the spin, so americium may really have no moment.", "r²SCAN puts the filled 5f levels of americium too high and the empty ones too low, which can close a gap, and then makes its magnetic order unreliable.", "r²SCAN can give a metal moments that are too large, or that the real one lacks, and can choose the wrong order."], "caution": "The crystal's structure or ground state is in some doubt; see the notes after the results.", "values": {"band_gap_eV": 0.99, "gap_type": "indirect, but nearly direct", "valence_top_at": "Γ", "conduction_bottom_at": "Z", "least_direct_gap_eV": 1.02, "least_direct_gap_at": "Z", "band_gap_with_spin_orbit_eV": null}, "structure": {"origin_choice": 2, "cell": {"a": 3.941, "c": 8.849}, "sites": [["Cu", "2a", 0.75, 0.25, 0], ["Am", "2c", 0.25, 0.25, 0.3616], ["O", "2b", 0.75, 0.25, 0.5], ["Se", "2c", 0.25, 0.25, 0.8279]], "relaxed_in": "r²SCAN", "starting_structure": "a guess, made by putting other elements into another crystal's structure, with its cell estimated from like compounds, by learned potentials and a fit to DFT's volumes"}, "ground_state": {"method": "r²SCAN", "program": "our DFT code", "energy_above_hull_meV_per_atom": 0, "band_gap_eV": 0.0, "band_gap_with_spin_orbit_eV": 0.0, "magnetic_order": "ferromagnetic"}, "notes_on_the_results": {"notes": ["Both edges belong to the majority spin.", "The structure was relaxed as a metal's, since r²SCAN leaves it no gap.", "The remaining notes are on the crystal's structure and ground state.", "Spin–orbit coupling takes the ground state's density of states at the Fermi level from 0.45 to 0.64 per eV per atom. So large a change may come from a sharp peak, and is then unreliable."]}, "run_times": {"this_property": ["Our DFT code, HSE06 single point with band energies, 3 runs (8 atoms, 147 k-points, spin-polarised): from 3.3 min (bands at 1 k-point) to 7.8 min (bands at 10 k-points) on 16 vCPUs (Intel Xeon), summing to 18 min.", "Our DFT code, PBEsol+U single point, 2 runs (8 atoms, 16 k-points, spin-polarised): 8 to 18 s each on 4 vCPUs (Intel Xeon).", "Our DFT code, PBEsol+U search for the lowest filling of the orbitals (8 atoms, 16 k-points, spin-polarised, light settings): 28 s on 4 vCPUs (Intel Xeon).", "Together these used 4.8 vCPU-hours."]}}